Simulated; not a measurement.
{"formula": "Cu2GeS3", "space_group": "Imm2", "property": "point defect", "of": {"defect": "Ge vacancy"}, "method": {"name": "r²SCAN supercell at one k-point, searched from several starting structures in PBEsol, corrected for its size, and set against HSE06's band edges", "program": "VASP 6.6.1, with our DFT code for the band edges and the permittivity, and pydefect 0.10.1 for the correction", "known_error": "This sort of defect wasn't checked systematically, but donors' levels deeper than 0.1 eV were 0.4 eV from measured ones on average, and anion vacancies' 0.6 eV; formation energies were 0.5 eV off for Schottky and Frenkel pairs, nearly all in halides, and a like calculation of neutral oxygen vacancies was 0.8 eV off; those tests had no host whose gap r²SCAN closes."}, "notes": ["Charges from +2 to −4 were calculated, in a supercell of 54 atoms whose images lie 11.1 Å apart. There, at one mean-value k-point, away from Γ, VASP relaxed 47 defect structures with PBEsol, and then, with r²SCAN, the best at each charge that the defect held. A relaxation stops, often at its first step in the second functional, once it is predicted to gain under 4 meV more in the first or 8 meV in the second, and that gain is counted. One that runs out of steps may have up to 50 meV left. The size correction (after Kumagai and Oba) uses a static permittivity of 9.1 to 12.6 by axis, from our DFT code's perturbation theory with r²SCAN. That functional gives this crystal next to no gap, so the permittivity is a rough one, from a coarse k-mesh that avoids the points of high symmetry, and with the response to a field in HSE06.", "The remaining notes are on the crystal's structure and ground state.", "r²SCAN puts Cu's and Ag's filled d levels too high, so such a compound's gap is typically 0.6 to 1.1 eV too narrow, and can close."], "caution": "Some of these results are doubtful; see the notes after them.", "structure": {"cell": {"a": 3.748, "b": 11.105, "c": 5.277}, "sites": [["Cu", "4d", 0, 0.3334, 0], ["Ge", "2a", 0, 0, 0.0304], ["S", "2b", 0, 0.5, 0.2591], ["S", "4d", 0, 0.1678, 0.2562]], "relaxed_in": "r²SCAN", "starting_structure": "a calculated one from the Materials Project"}, "values": {"host_band_gap_eV": 0.65, "stable_charges": [0, -1, -2], "further_charges_may_be_stable": true, "transition_levels": [{"charges": "0/-1", "above_valence_band_eV": 0.19, "below_conduction_band_eV": 0.46}, {"charges": "-1/-2", "above_valence_band_eV": 0.35, "below_conduction_band_eV": 0.3}], "formation_energy_with_fermi_level_at_valence_band_top_eV": {"0": 2.86, "-1": 3.05, "-2": 3.4, "-3": 4.88}, "formation_energy_with_fermi_level_in_mid_gap_eV": 2.73, "growth_for_these_energies": {"favours_the_defect": "most", "chemical_potentials_from_elements_at_0_K_eV": {"Ge": 0.0}, "in_equilibrium_with": ["the phases into which the crystal would decompose, in its place", "elemental Ge"]}, "unpaired_electrons": {"0": 0, "-1": 3, "-2": 2}}, "ground_state": {"method": "r²SCAN", "program": "our DFT code", "energy_above_hull_meV_per_atom": 11, "magnetic_order": "none"}, "notes_on_the_results": {"notes": ["Aligned by the mean electrostatic potential, HSE06's valence-band top lies 0.62 eV below r²SCAN's, and its conduction-band bottom 0.04 eV above r²SCAN's, whose bands overlap by 0.02 eV with the supercell's settings. Since its bands meet or nearly do, r²SCAN's edges needn't be the same states as HSE06's, so whatever rests on them is rough. Unless it is said below, a deep level stays put while those edges move, so its depth changes by that edge's shift.", "At a charge of −1 the hole has a wide orbital made of the band's own states, so that hole's energy is counted from the valence-band top, and moves with it from r²SCAN to HSE06.", "At a charge of −2, with two unpaired electrons and 56% of the atoms' spin on two S and four Cu, its 4 nearest S (at first 2.21 to 2.36 Å away) move about 0.05 Å inwards. At a charge of −1, with three unpaired electrons and 57% of the atoms' spin on two S and six Cu, its 4 nearest S (at first 2.21 to 2.36 Å away) move about 0.05 Å inwards. At a charge of 0, one S atom nearby moves 2.0 Å, into the empty site, and then has 2 S at 2.09 to 2.13 Å.", "These energies put the crystal 11 meV per atom above its competing phases of other formulas, which is within the functional's error, so it is taken as level with them, which narrows the chemical potentials' range or fixes them.", "The following capture's numbers are only for information, and aren't settled, since a carrier has a wide orbital, which so small a cell confines. At a charge of −2 the defect can capture a hole from the valence-band top, which frees 0.35 eV. The atoms then move, by 0.8 amu^½ Å in mass-weighted distance, and give 0.06 eV to phonons, so the emission peaks at 0.29 eV. Of that relaxation, 0.03 eV is the correction for the cell's size, mostly for the ions' polarisation beyond it. The motion and its forces are only those within the cell. They relax too little within the cell for the phonons' energy to be told from noise, but by a classical estimate the band is 0.13 eV wide at half its height at 300 K. As it came, that energy is 26 meV, for a Huang–Rhys factor of 2.4, which is only for information. The two states' parabolas cross 0.34 eV up, which is the classical barrier to capture without light. Any error in HSE06's gap passes into these energies.", "At a charge of −2 or above, the vacancy's holes can bond the anions around it in many ways. So further starting structures brought those anions together, or moved one towards the empty site. The most promising new structures, if any, were also relaxed in r²SCAN, and count where it finds them clearly lower. A still lower one isn't ruled out. That near the conduction-band bottom, and at so high a charge, (−1/−2) may not lie in the gap at all, given the error of the correction for the cell's size.", "With the Fermi level at the conduction-band bottom, Cu on Ge's site and a distant vacancy of Cu together cost 1.4 eV less, so there this vacancy may turn into such a pair.", "With the Fermi level at the valence-band top, the formation energy is 4.04 eV at a charge of +1 and 6.66 eV at −4. By these runs those charges are never stable, and in a larger cell the defect may not keep them.", "At a charge of −3, where it isn't stable, the last carriers may be the band's own, which only so small a cell holds near the defect. The size correction reaches 2.3 eV, so the energy at a charge of −3 is less sure. The charge −1 is stable by only 0.08 eV, which is within this method's error, so it may not be stable at all. Each charge's spin was chosen at a k-point that splits degenerate levels, and in PBEsol unless another came close there, so a higher one may be the true one. Only the nearest neighbours are listed, so longer bonds may be left out.", "Another form of this crystal is 2 meV per atom lower, so this one may be unstable to a distortion that this supercell can't hold."]}, "run_times": {"this_property": ["Our DFT code, r²SCAN single point (6 atoms, 72 k-points): 6 s on 4 vCPUs (AMD EPYC).", "Our DFT code, HSE06 single point with band energies, 2 runs (6 atoms, 135 k-points): 45 s (bands at 2 k-points) and 61 s (bands at 4 k-points) on 16 vCPUs (AMD EPYC).", "Our DFT code, HSE06 single point (6 atoms, 135 k-points): 24 s on 16 vCPUs (AMD EPYC).", "Our DFT code, r²SCAN single point with band energies (6 atoms, 243 k-points, bands at 4 k-points): 8 s on 4 vCPUs (AMD EPYC).", "Our DFT code, r²SCAN DFPT permittivity and Born charges with their ground state, stopped by an error (6 atoms, 72 k-points): 63 s on 16 vCPUs (AMD EPYC).", "Our DFT code, HSE06 DFPT permittivity and Born charges with their ground state (6 atoms, 72 k-points): 11 min on 16 vCPUs (AMD EPYC).", "Our DFT code, r²SCAN DFPT Γ-point phonons with their ground state (6 atoms, 72 k-points): 5.8 min on 4 vCPUs (AMD EPYC).", "pydefect, finite-size charge corrections, 44 runs: 2 to 4 s each on 4 vCPUs, summing to 98 s.", "Its runs, timed or not, include those on the perfect crystal, and any on an element, but not those behind its hull of competing phases."]}}